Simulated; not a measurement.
{"formula": "La2Ir4Ga3Sb", "space_group": "P-4m2", "property": "Mössbauer parameters", "of": {"nucleus": "121Sb"}, "method": {"name": "r²SCAN", "program": "dft", "known_error": "In our tests its isomer shifts missed 16 measured ones by 0.5 mm/s on average, and its quadrupole couplings missed 83 measured ones of various elements, three of them Sb's, by 10% in the median."}, "notes": ["The parameters are for atoms at rest. Velocities are for the γ ray of 37.13 keV. The coupling is eQVzz, for the ground level's tabulated quadrupole moment Q of −543 mb (Stone, IAEA, INDC(NDS)-0833, 2021).", "The isomer shift is against InSb, from the density at the nucleus by a straight line that is fitted to the measured shifts of 16 sites. In our tests that line put InSb itself at +0.47 mm/s, and not at zero. How well it ranks similar crystals hasn't been tested.", "Spin–orbit coupling is left out, which can move the gradients at and beside Ir and Sb. In our tests it moved some heavy elements' by next to nothing, and Bi's in Bi₂Se₃ by over half."], "structure": {"cell": {"a": 4.407, "c": 10.12}, "sites": [["La", "2g", 0, 0.5, 0.2352], ["Ir", "1a", 0, 0, 0], ["Ir", "1b", 0.5, 0.5, 0], ["Ir", "2g", 0, 0.5, 0.6338], ["Ga", "1c", 0.5, 0.5, 0.5], ["Ga", "2g", 0, 0.5, 0.8786], ["Sb", "1d", 0, 0, 0.5]], "relaxed_in": "r²SCAN", "starting_structure": "a calculated one from the Alexandria database"}, "values": {"sites": {"Sb": {"isomer_shift_mm_per_s": 2.24, "quadrupole_coupling_mm_per_s": 2.31, "Vzz_1e21_V_per_m2": -5.27, "asymmetry": 0, "Vzz_axis": "along c"}}}, "ground_state": {"method": "r²SCAN", "program": "dft", "energy_above_hull_meV_per_atom": 44, "magnetic_order": "none"}, "notes_on_the_results": {"notes": ["By Löwdin's projections, Sb's valence shell holds 1.45 s and 3.24 p electrons, of which the p orbital along the axis of Vzz holds 1.13 electrons, and the two across it 1.05 each on average. These counts move charge from anions to cations, so they compare only between sites with like neighbours, and to about 0.03 electron. In our tests an imbalance of under 0.2 electron followed the gradient poorly. In a few test crystals an s electron was worth about −19 mm/s of shift, and a p electron +1."]}, "run_times": {"this_property": ["r²SCAN single point with electric field gradients, 2 runs (10 atoms): 16 s (968 k-points) and 33 s (2,028 k-points) on 16 vCPUs (AMD EPYC).", "r²SCAN single point (10 atoms, 432 k-points): 53 s on 4 vCPUs (AMD EPYC).", "Together these used 17 vCPU-minutes."]}}